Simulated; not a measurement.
{"formula": "CsRbIn2Cl4", "space_group": "P2/m", "property": "electric field gradients and quadrupole couplings", "method": {"name": "r²SCAN+rVV10", "program": "dft", "known_error": "In our tests on 74 crystals, 83 quadrupole couplings of various elements lay typically 10% from the measured ones, and within 25% four times in five, though small ones can be far off."}, "notes": ["The gradients are for atoms at rest. Vzz is the tensor's principal value of largest size. A coupling is the size of eQVzz/h, for the isotope's tabulated quadrupole moment Q (Stone, IAEA, INDC(NDS)-0833, 2021). A site's number counts its element's sites in the structure's order.", "Spin–orbit coupling is left out, which can move the gradients at and beside In. In our tests it moved some heavy elements' by next to nothing, and Bi's in Bi₂Se₃ by over half.", "The remaining notes are on the crystal's structure and ground state.", "The gap of a halide in r²SCAN+rVV10 is typically 25 to 35% too narrow, by our tests."], "caution": "Some of these results are doubtful; see the notes after them.", "structure": {"cell": {"a": 7.883, "b": 4.659, "c": 8.094, "beta": 109.92}, "sites": [["Cs", "1a", 0, 0, 0], ["Rb", "1f", 0, 0.5, 0.5], ["In", "1e", 0.5, 0.5, 0], ["In", "1g", 0.5, 0, 0.5], ["Cl", "2m", 0.2626, 0, 0.747], ["Cl", "2n", 0.2688, 0.5, 0.2639]], "relaxed_in": "r²SCAN+rVV10", "starting_structure": "a calculated one from the Alexandria database"}, "values": {"sites": {"Cs": {"Vzz_1e21_V_per_m2": 1.92, "asymmetry": 0.98, "isotope": "133Cs", "quadrupole_coupling_size_MHz": 0.159, "highest_NQR_line_MHz": 0.031}, "Rb": {"Vzz_1e21_V_per_m2": -1.16, "asymmetry": 0.71, "isotope": "87Rb", "quadrupole_coupling_size_MHz": 3.76, "highest_NQR_line_MHz": 2.03}, "In1": {"Vzz_1e21_V_per_m2": 1.01, "asymmetry": 0.47, "isotope": "115In", "quadrupole_coupling_size_MHz": 18.8, "highest_NQR_line_MHz": 3.07}, "In2": {"Vzz_1e21_V_per_m2": 0.88, "asymmetry": 0.63, "isotope": "115In", "quadrupole_coupling_size_MHz": 16.5, "highest_NQR_line_MHz": 2.66}, "Cl1": {"Vzz_1e21_V_per_m2": -0.79, "asymmetry": 0.03, "Vzz_axis": "along its bonds to Cs and In", "isotope": "35Cl", "quadrupole_coupling_size_MHz": 1.56, "highest_NQR_line_MHz": 0.781}, "Cl2": {"Vzz_1e21_V_per_m2": 0.78, "asymmetry": 0.4, "Vzz_axis": "along its bonds to In and Rb", "isotope": "35Cl", "quadrupole_coupling_size_MHz": 1.55, "highest_NQR_line_MHz": 0.796}}}, "ground_state": {"method": "r²SCAN+rVV10", "program": "dft", "energy_above_hull_meV_per_atom": 126, "magnetic_order": "none"}, "notes_on_the_results": {"notes": ["By Löwdin's projections, Cl1's p orbital along the axis of Vzz holds 1.83 electrons, and the two across it 1.86 each on average; Cl2's p orbital along the axis of Vzz holds 1.85 electrons, and the two across it 1.82 each on average. These counts move charge from anions to cations, so they compare only between sites with like neighbours, and to about 0.03 electron. In our tests an imbalance of under 0.2 electron followed the gradient poorly.", "Where the asymmetry is near 1, Vzz's sign and axis say little."]}, "run_times": {"this_property": ["r²SCAN+rVV10 single point with electric field gradients (8 atoms, 128 k-points): 49 s on 4 vCPUs (Intel Xeon).", "r²SCAN+rVV10 single point (8 atoms, 128 k-points): 59 s on 4 vCPUs (Intel Xeon).", "Together these used 7.2 vCPU-minutes."]}}